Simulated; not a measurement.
{"formula": "CsAgPb2F8", "space_group": "P2/m", "property": "magnetic ground state among collinear orders", "method": {"name": "r²SCAN", "program": "dft", "known_error": "On oxides and halides that come out as metals without a U in our tests, it told rightly whether a magnet has a net moment or is an antiferromagnet in 25 of 44, and gave moments to 32 of 38 that have no magnetic order. Its competing phases and elements may have used any of our builds. Put on one zero, their energies agreed within 0.13 meV per atom in nine of ten, but about one magnetic run in fifty ended in another state."}, "notes": ["The moments are spins alone, and a site's is that within a sphere whose radius is about 0.4 of its atom's shortest bond.", "A label such as F1 counts that element's sites, in the structure's order.", "The values with spin–orbit coupling rest on a further run, with no atom moved and the spins started along c. All the others leave it out.", "Without a U, r²SCAN can turn an insulating oxide or halide with moments into a metal.", "r²SCAN can give a metal moments that are too large, or that the real one lacks, and can choose the wrong order."], "caution": "Some of these results are doubtful; see the notes after them.", "values": {"magnetic_order": "antiferromagnetic", "kind_of_order_is_decided_in_this_method": true, "net_moment_μB_per_formula_unit": 0.0, "site_moments_μB": {"Ag": [0.43, -0.43], "F1": [0.03, -0.03], "F2": [0.09, -0.09], "F3": [0.08, -0.08]}, "with_spin_orbit": {"sizes_of_spin_moments_μB": {"Ag": 0.42}}, "without_it_on_the_same_k_points": {"sizes_of_spin_moments_μB": {"Ag": 0.43}}, "list_of_orders": [{"order": "the ground state's order (spins opposed in none of the Ag–Ag pairs at 4.55 Å, all at 6.90 Å and none at 7.88 Å)", "energy_meV_per_magnetic_atom": -3.3}, {"order": "parallel spins", "energy_meV_per_magnetic_atom": 0}, {"order": "spins opposed in none of the Ag–Ag pairs at 4.55 Å, all at 6.90 Å and all at 7.88 Å", "energy_meV_per_magnetic_atom": 0.3}, {"order": "spins opposed in none of the Ag–Ag pairs at 4.55 Å, none at 6.90 Å and all at 7.88 Å", "energy_meV_per_magnetic_atom": 2.9}, {"order": "spins opposed in all of the Ag–Ag pairs at 4.55 Å, none at 6.90 Å and none at 7.88 Å", "energy_meV_per_magnetic_atom": 7.8}]}, "structure": {"cell": {"a": 6.896, "b": 4.546, "c": 7.874, "beta": 90.56}, "sites": [["Cs", "1a", 0, 0, 0], ["Ag", "1f", 0, 0.5, 0.5], ["Pb", "2n", 0.4418, 0.5, 0.237], ["F", "2m", 0.4137, 0, 0.2299], ["F", "2n", 0.091, 0.5, 0.2524], ["F", "2n", 0.2975, 0.5, 0.56], ["F", "2n", 0.3131, 0.5, 0.9597]], "relaxed_in": "r²SCAN", "starting_structure": "a calculated one from the Alexandria database"}, "ground_state": {"method": "r²SCAN", "program": "dft", "energy_above_hull_meV_per_atom": 99}, "notes_on_the_results": {"notes": ["By their coarse meshes of k-points, the list's energies can be several meV off.", "The crystal's relaxation began in space group P-1 with 12 atoms in the primitive cell, and ended within 0.03 Å of the higher symmetry of space group P2/m.", "Spins are parallel out to 4.55 Å, and opposed in all of the Ag–Ag pairs at 6.90 Å and in none at 7.87 Å. The spins form alternating (100) layers, 6.9 Å apart.", "This is the lowest state found from 14 collinear starts. The list's distances and energies, per Ag, are from rougher runs with fewer k-points, on the structure relaxed from parallel spins. With the two compared states relaxed and with the full k-points, this state lies 5.8 meV per Ag below parallel spins. The list leaves out further states, from +9.3 up."]}}